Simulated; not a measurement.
{"formula": "Cu3O2(SeO4)", "space_group": "Cmc2_1", "property": "magnetic moments under pressure", "method": {"name": "r²SCAN, from cells of slightly less and more volume with the shape and atoms relaxed, at 0 K", "program": "dft", "known_error": "In our tests of r²SCAN on three strongly magnetic metals, the net moment's fall with pressure was within 12% of the measured one in two of them, but three times too small in YFe₂, and in 29 crystals whose d ln m/d ln V was 1 or more, another meta-GGA found no magnetic order in half, and typically differed by a factor of two in the rest."}, "notes": ["The remaining notes are on the crystal's structure and ground state.", "Without a U, r²SCAN can turn an insulating oxide or halide with moments into a metal.", "r²SCAN can give a metal moments that are too large, or that the real one lacks, and can choose the wrong order."], "caution": "Some of these results are doubtful; see the notes after them.", "structure": {"cell": {"a": 8.184, "b": 10.402, "c": 5.51}, "sites": [["Cu", "4a", 0, 0.0148, 0], ["Cu", "8b", 0.193, 0.3815, 0.118], ["Se", "4a", 0, 0.3283, 0.6507], ["O", "4a", 0, 0.2881, 0.9489], ["O", "4a", 0, 0.4887, 0.6361], ["O", "8b", 0.1507, 0.0072, 0.748], ["O", "8b", 0.1648, 0.2728, 0.5155]], "relaxed_in": "r²SCAN", "starting_structure": "a calculated one from the Alexandria database"}, "values": {"log_moment_slope_with_log_volume": null, "hydrostatic_bulk_modulus_GPa": 61.9}, "ground_state": {"method": "r²SCAN", "program": "dft", "energy_above_hull_meV_per_atom": 107, "magnetic_order": "ferromagnetic"}, "notes_on_the_results": {"notes": ["With 2% less and more volume (steps of 0.02 in ln V), and the shape and atoms relaxed, in the same magnetic order, the pressure changes by +1.35 and −1.12 GPa, which is a bulk modulus of 61.9 GPa. Each 1% of volume changes a by 0.01%, b by 0.70% and c by 0.29%.", "The integral of the spin density's size, which is 0.15 μB per atom, changes by −0.83% when squeezed and by +1.77% when stretched. Those make no single slope, as where the spin state changes. The squeezed side alone gives a d ln m/d ln V of 0.42 and the stretched side 0.89, and neither counts as a result."]}, "run_times": {"this_property": ["r²SCAN relaxation in a fixed cell, 8 runs (20 atoms, 360 k-points, spin-polarised): from 42 s (2 steps) to 2.5 min (5 steps) on 16 vCPUs, summing to 12 min."]}}